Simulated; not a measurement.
{"formula": "YCo2GeP", "space_group": "I4mm", "property": "magnetic ground state among collinear orders", "method": {"name": "r²SCAN", "program": "dft", "known_error": "On metals of V to Ni other than oxides and halides in our tests, it told rightly whether a magnet has a net moment or is an antiferromagnet in 82 of 96, made strong magnets' net moments 14% too large on average, and gave moments to 13 of 22 that have no magnetic order. Its competing phases and elements may have used one too. Put on one zero, their energies agreed within 0.13 meV per atom in nine of ten, but about one magnetic run in fifty ended in another state."}, "notes": ["The moments are spins alone, and a site's is that within a sphere whose radius is about 0.4 of its atom's shortest bond.", "The polarisation is averaged over about 0.1 eV.", "Moments that are too large can reverse the polarisation's sign, as they do in iron.", "In our tests r²SCAN made most magnetic metals' net moments too large, a few by over half. A weak moment can be several times too large, and even a large one may not be real."], "caution": "Some of these results are doubtful; see the notes after them.", "structure": {"cell": {"a": 3.923, "c": 9.569}, "sites": [["Y", "2a", 0, 0, 0], ["Co", "4b", 0, 0.5, 0.2396], ["Ge", "2a", 0, 0, 0.3702], ["P", "2a", 0, 0, 0.6334]], "relaxed_in": "r²SCAN", "starting_structure": "a calculated one from the Open Quantum Materials Database"}, "values": {"magnetic_order": "ferromagnetic", "kind_of_order_is_decided_in_this_method": true, "net_moment_μB_per_formula_unit": 1.4, "magnetisation_T": 0.22, "site_moments_μB": {"Co": 0.77}, "spin_polarisation_at_fermi_level_percent": 10, "list_of_orders": [{"order": "parallel spins", "energy_meV_per_magnetic_atom": 0}, {"order": "spins opposed in none of the Co–Co pairs at 2.77 Å and all at 4.78 Å", "energy_meV_per_magnetic_atom": 9.1}, {"order": "spins opposed in 1/4 of the Co–Co pairs at 2.77 Å and all at 4.78 Å", "energy_meV_per_magnetic_atom": 41}, {"order": "spins opposed in half of the Co–Co pairs at 2.77 Å and all at 4.78 Å", "energy_meV_per_magnetic_atom": 48}, {"order": "spins opposed in all of the Co–Co pairs at 2.77 Å and none at 4.78 Å (0.3 μB on Co)", "energy_meV_per_magnetic_atom": 127}]}, "ground_state": {"method": "r²SCAN", "program": "dft", "energy_above_hull_meV_per_atom": 0}, "notes_on_the_results": {"notes": ["By their coarse meshes of k-points, the list's energies can be several meV off.", "This is the lowest state found from ten collinear starts. The list's distances and energies, per Co, are from rougher runs with fewer k-points, on the structure relaxed from parallel spins. With the full k-points, and relaxed only where that promised a gain, the best other state lies 10.5 meV per Co higher. The list leaves out further states, from +53 up."]}}